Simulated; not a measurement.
{"formula": "HgSnCl2", "space_group": "R-3m", "property": "refractive index and optical absorption", "method": {"name": "r²SCAN+rVV10 by independent particles, moved to HSE06's gap, without excitons, local fields, phonons or spin–orbit coupling", "program": "dft", "known_error": "In our tests on 54 crystals with direct gaps over 1.2 eV, it missed the refractive index measured below the gap by 3% on average, while Abbe numbers were about a quarter too high, and absorption near the edge was often only half the measured."}, "notes": ["Local fields would lower the index and the absorption most for light polarised perpendicular to its layers. In our tests on four layered semiconductors, that index less the one within the layers was 0.2 to 0.6 too high, so a large birefringence may be half the real one, and a small one many times too small or of the wrong sign.", "The onsets share the error of HSE06's gap. In our tests on 150 semiconductors to which it gave 1 to 4 eV, HSE06 missed the measured gap by 0.3 eV on average, and was up to about 1 eV too narrow in ionic ones.", "Coordinates of k are in the reciprocal axes of the conventional cell.", "The remaining notes are on the crystal's structure and ground state.", "The gap of a halide in r²SCAN+rVV10 is typically 25 to 35% too narrow, by our tests."], "structure": {"cell": {"a": 4.148, "c": 26.133}, "sites": [["Hg", "3a", 0, 0, 0], ["Sn", "3b", 0, 0, 0.5], ["Cl", "6c", 0, 0, 0.2257]], "relaxed_in": "r²SCAN+rVV10", "starting_structure": "a calculated one from the Alexandria database"}, "values": {"refractive_index_at_long_wavelengths": 2.24, "electronic_permittivity": 5.02, "refractive_index_at_589_nm": 2.42, "refractive_index_at_589_nm_by_polarisation": {"across c": 2.45, "along c": 2.36}, "birefringence_at_long_wavelengths": 0.069, "birefringence_at_589_nm": 0.084, "abbe_number": null, "onset_of_direct_absorption_at_1_per_μm_eV": 2.59, "onset_above_band_gap_eV": 0.6, "onset_of_direct_absorption_at_10_per_μm_eV": 3.21, "direct_absorption_at_589_nm_per_μm": 0, "efficiency_of_an_ideal_solar_cell_0.5_μm_thick_by_direct_absorption_percent": 7.8}, "ground_state": {"method": "r²SCAN+rVV10", "program": "dft", "energy_above_hull_meV_per_atom": 173, "magnetic_order": "none"}, "notes_on_the_results": {"notes": ["Every transition is moved up by 0.32 eV, which makes the least direct gap 2.58 eV, as in HSE06. The band gap in HSE06 is 1.99 eV, and without phonons nothing is absorbed between the two.", "The transition across r²SCAN+rVV10's least direct gap, at the zone-boundary point k = (0, 0.5, 1), is allowed: its Kane energy 2|p|²/m is 1.92 eV, as a mean over polarisations (2.6 across c and 0.53 along c).", "The polarisations' onsets lie close together: their spread, from where one reaches 1 per μm to where all do, is 0.02 eV.", "Up to 10 eV, the mean ε₂, smoothed by 0.1 eV, has peaks of 7.1 at 5.1 eV, 6.7 at 5.6 eV and 5.9 at 7.4 eV.", "The mean index rises by 0.2472 from 656 to 486 nm, for an Abbe number of 5.8, which doesn't count, since the crystal absorbs at or near those wavelengths.", "Sunlight (AM1.5G) offers 14.9 mA/cm² above the band gap of 1.99 eV, of which a film 500 nm thick on a mirror, with no reflection at its front, absorbs 5.1 by direct transitions. With only the radiative loss of a perfect absorber with that gap, a film's efficiency would be 7.8%. With so indirect a gap a real film also absorbs with a phonon's help, as silicon does, and could be far more efficient."]}, "run_times": {"this_property": ["HSE06 single point with band energies (4 atoms, 100 k-points, bands at 3 k-points): 27 s on 16 vCPUs (Intel Xeon).", "r²SCAN+rVV10 single point with independent-particle optics (4 atoms, 196 k-points, 48 bands, k·p interpolation between the k-points): 29 s on 4 vCPUs (Intel Xeon).", "r²SCAN+rVV10 single point with independent-particle optics (4 atoms, 196 k-points, 1 k-point for the optics, 9 empty bands): 15 s on 4 vCPUs (Intel Xeon).", "Together these used 10 vCPU-minutes."]}}